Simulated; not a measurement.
{"series": "Guests put into the same voids of amorphous Ti₄₂Si₈N₅₀, in which only the guest changes", "guest": "Sb", "host": "amorphous Ti₄₂Si₈N₅₀", "what": "One extra Sb atom, put in turn into each cell's roomiest void and the roomiest that lies 4.5 Å or more from that, and the lowest way that was found out of the place in which it comes to rest. That can be the site of a host atom, which it has pushed away. These are single hops, often uphill or with neighbours moving too, and not a path across the film.", "method": "Plane-wave PAW DFT in our DFT code, in neutral cells at the host's own lattice, with a Gaussian smearing of 0.1 eV and no vibrational terms. r²SCAN relaxed the atoms to about 0.025 eV/Å, and ran climbing-image elastic bands to 0.06, at the one k-point (¼, ¼, ¼) and without the program's default test that a top has only one unstable direction. Its energies are single points with a search for lower electronic states, on a shifted 2×2×2 mesh, with a smooth cutoff centred on 510 eV, and are extrapolated to no smearing. PBEsol and RPBE have the same structures, scaled to the host's volume in that functional, with no relaxation or search of their own, so a very low barrier can come out negative. They start from r²SCAN's state, or for a foreign guest from V to Ni afresh, with a moment on it.", "search": "The learned potential PET-MAD-S 1.6 let the guest fall, up to six times, to any lower state that it found within 2 Å or behind a barrier under 0.3 eV. It then pulled it in up to 16 directions until it rested in a well 2 Å or more away, and relaxed up to six of those paths. r²SCAN ran up to four of the lowest. From r²SCAN's start, another learned potential then made bands to up to 32 points around the guest, and r²SCAN ran up to three of the lowest. Where r²SCAN met a lower start, both searches proposed again from there, for up to six rounds in all. r²SCAN's lowest band from the last start that moves the guest 1.8 Å or more is given, with any that ends in a well preferred.", "definitions": "The solution energy is the cell's with the guest, less the host's and that of an atom of the guest's element. Where the host relaxed to a lower state once the guest was taken out, that state is the reference (host_settled_by_eV). The barrier is the path's top over its start, and the top over the element is the sum of those two. Any settling of the glass along the path counts in its top and end. Where the guest's resting place includes the chief moves of a still lower state, which the same cell reached once a guest was taken out in another run, that one is the reference (host_settled_in_another_run_by_eV). An element's reference is its crystal, relaxed in each functional: rhombohedral Sb. A rate is (kT/h) exp(−barrier/kT), with that prefactor assumed, for a guest that is already at the start. It ignores the hop back, and so is no rate of diffusion. Neighbours lie within 0.45 Å of the sum of the two covalent radii. Charges and volumes are Bader's, and are null where the program warned of unstable basins at or beside the guest, and for Be, whose charges proved erratic. Moments are Hirshfeld's, and in a host that is otherwise no magnet a small one on the cell alone may be an artefact. atoms_near lists those within 3.6 Å of the guest, by their x, y and z from it in Å. band is at the one k-point, and gives each image's distance of the guest from its start in Å, and its energy in eV. Of the other bands, an unfinished one was usually stopped as too high, so its top is no saddle, and one to no well ends under 0.05 eV below its top. band's_warnings are the program's own codes. estimated_change_at_a_relaxed_volume_eV comes from the pressures and the bulk modulus, and isn't included in any value.", "lab_check": "This missed its check. It rests on three loose measurements of Cu's activation energy, with a mark of 25% on average. The last probably includes the energy of solution, and our mean top over the element is 58% under it. We found no value that we could use for amorphous Ta–N, Ta–Si–N, Ti–Si–N, W–N or a carbide. In 32 scored cases in metallic glasses the same barrier was on average 53% off, and too low in all. So these single hops' barriers and rates shouldn't be taken for those of long-range diffusion. No solution energy was checked.", "known_errors": "Sites differ, so in nitrides and carbides a case's mean solution energy has a standard error of about 0.24 eV (34% of its typical size), and its mean barrier one of 0.23 eV (18%). In other hosts those are 0.16 eV (26%) and 0.18 eV (16%). A missed path leaves a barrier too high, and a missed site leaves a solution energy too high and usually its barrier too low. A settling of the glass that no run exposed counts as binding, and leaves a solution energy too low. The later rounds of the search lowered the first round's top by over 0.1 eV in 161 of 791 voids. In 5% of hops the motion across the top is chiefly the host's, so the barrier of the guest's own step may differ. In 15 cases, a search twice as hard from another seed moved 90 solution energies by a mean of 0.24 eV (31% of their mean size): 22 down and 14 up by over 0.1 eV, and at worst by 2.0. It moved 88 barriers by a mean of 0.29 eV (22% of their mean size): 22 down and 24 up by over 0.1 eV, and at worst by 2.5. It moved those 15 cases' mean barriers by a mean of 0.16 eV (12% of their mean size). Going from the one k-point to the mesh moved 1309 barriers of voids and vacancies by a mean of 0.05 eV (5% of their mean size), and a 3×3×3 mesh then moved 16 voids' barriers by a mean of 0.02 eV (1% of their mean size). VASP's r²SCAN, on the same structures, differed from 23 barriers by a mean of 0.005 eV (0.5% of their mean size). The test of a top's order left 13 voids' barriers unchanged, 12 of them in metallic glasses. Three more, in trial cells of nitrides, gave no comparison, as the repeat found a lower start. No larger cell was tried.", "the_host": {"cells": "3 periodic cells with no surface, chosen from four or five for a low energy and no strong Bragg peak, though so small a cell can be partly ordered or demixed. Learned potentials quenched them from the melt (NEP89, under 1 GPa, at about 100 and 400 K/ps; PET-MAD-S 1.6 at about 200 K/ps), with springs to keep hot anions from pairing. The learned PET-MAD-S 1.6 annealed each briefly and kept whichever of 560 or more local disturbances, swaps of unlike atoms among them, lowered it, and r²SCAN relaxed it to about zero stress. Such a glass can still settle further, and a deposited film can be more porous, less pure or crystalline.", "atoms_in_a_cell": {"N": 60, "Si": 10, "Ti": 50}, "in_r²SCAN_without_spin": {"density_g_cm3": 4.37, "one_cell's_rough_bulk_modulus_GPa": 180, "states_at_the_Fermi_level_per_eV_and_atom": 0.34, "mean_Bader_charges_e": {"N": -1.82, "Si": 1.97, "Ti": 1.79}}}, "over_the_voids": {"solution_energy_eV": {"count": 5, "mean": {"r²SCAN": 0.44, "PBEsol": 0.11, "RPBE": 0.73}, "r²SCAN's_range": [-0.01, 1.43], "r²SCAN's_standard_error": 0.26, "methods'_agreement_beyond_0.05_eV": {"on_each_member's_sign": {"agree": 2, "disagree": 2, "too_close_to_tell": 1}, "on_each_pair's_order": {"agree": 9, "disagree": 1}}}, "barrier_eV": {"count": 5, "mean": {"r²SCAN": 2.57, "PBEsol": 2.32, "RPBE": 2.3}, "r²SCAN's_range": [0.91, 3.73], "r²SCAN's_standard_error": 0.59, "methods'_agreement_beyond_0.05_eV": {"on_each_member's_sign": {"agree": 5, "disagree": 0}, "on_each_pair's_order": {"agree": 9, "disagree": 0, "too_close_to_tell": 1}}}, "top_over_the_element_eV": {"count": 5, "mean": {"r²SCAN": 3.02, "PBEsol": 2.43, "RPBE": 3.03}, "r²SCAN's_range": [1.02, 4.51], "r²SCAN's_standard_error": 0.74, "methods'_agreement_beyond_0.05_eV": {"on_each_member's_sign": {"agree": 5, "disagree": 0}, "on_each_pair's_order": {"agree": 8, "disagree": 1, "too_close_to_tell": 1}}}}, "voids": [{"cell": 1, "solution_energy_eV": {"r²SCAN": 0.51, "PBEsol": 0.24, "RPBE": 0.99}, "barrier_eV": {"r²SCAN": 3.72, "PBEsol": 3.53, "RPBE": 3.26}, "top_over_the_element_eV": {"r²SCAN": 4.23, "PBEsol": 3.77, "RPBE": 4.25}, "end_over_start_eV": {"r²SCAN": 2.84, "PBEsol": 2.74, "RPBE": 2.43}, "log10_of_the_hop's_rate_per_s": {"100 °C": {"r²SCAN": -37.3, "PBEsol": -34.8, "RPBE": -31.1, "spread": 6.2}, "400 °C": {"r²SCAN": -14.7, "PBEsol": -13.3, "RPBE": -11.2, "spread": 3.5}}, "in_r²SCAN": {"start's_distance_from_the_void_Å": 1.7, "at_the_start": {"neighbours": {"Ti": {"count": 6, "shortest_Å": 2.64, "mean_Å": 3.06}}, "charge_e": -0.76, "volume_Å³": 32.9, "moment_μB": 0.0, "atoms_near": "Ti 0.11 -2.39 -1.11; Ti -1.70 -1.55 1.78; N 1.02 1.53 2.37; Ti -2.44 -0.90 -1.53; N 1.42 -1.33 -2.41; N -2.86 0.95 -0.91; Ti 0.92 -2.47 1.77; N -0.75 -3.00 0.70; Ti -1.59 1.71 -2.26; N -2.31 0.31 2.31; Ti -0.40 0.49 3.30; N 0.14 2.76 -1.95; Si 2.41 0.57 2.47; N 2.37 -1.16 2.40; N -0.29 -1.63 3.18; N 2.97 1.20 -1.65"}, "host_atoms_displaced_over_1_Å_at_the_start": {"N": 5, "Ti": 1}, "rise_in_the_cell's_pressure_on_insertion_GPa": 0.82, "estimated_change_at_a_relaxed_volume_eV": {"solution_energy": -0.02, "barrier": -0.24}, "at_the_top": {"neighbours": {"N": {"count": 1, "shortest_Å": 2.26, "mean_Å": 2.26}, "Ti": {"count": 4, "shortest_Å": 2.52, "mean_Å": 2.61}}, "charge_e": -0.45, "volume_Å³": 31.6, "moment_μB": 0.0, "cell's_moment_μB": 0.6, "atoms_near": "N 1.82 -1.32 -0.14; Ti -1.56 1.97 -0.08; Ti -2.37 -0.95 0.63; Ti 0.31 -2.39 1.09; Ti 1.16 -1.10 -2.11; N 0.32 2.81 0.36; N -2.72 0.98 1.25; Si 3.13 -0.20 -0.41; Si -2.15 -1.26 -1.98; N -1.40 -2.96 0.18; N 2.75 0.47 -1.90; N 3.21 1.21 0.56"}, "moving_most_across_the_top": "the guest", "at_the_end": {"neighbours": {"Si": {"count": 1, "shortest_Å": 2.52, "mean_Å": 2.52}, "Ti": {"count": 5, "shortest_Å": 2.54, "mean_Å": 2.76}}, "charge_e": -0.68, "volume_Å³": 29.0, "moment_μB": 0.0, "cell's_moment_μB": 0.7}, "jump_Å": 3.15, "neighbours_left_behind": 3, "other_atoms_that_moved_over_1_Å": ["N 2.4"], "band": [[0.0, 0.0], [0.0, 0.04], [0.1, 0.96], [0.1, 1.35], [0.1, 1.27], [0.2, 1.4], [0.8, 1.78], [1.6, 2.79], [2.2, 3.58], [2.8, 2.93], [3.1, 2.72]], "other_bands'_tops_eV": ["5.16 (unfinished)"], "moved_with_spin": false, "rise_in_the_cell's_pressure_from_start_to_top_GPa": 2.54}}, {"cell": 1, "no_barrier": "The cell has partly ordered around this guest, so this place gives no value."}, {"cell": 2, "solution_energy_eV": {"r²SCAN": -0.01, "PBEsol": -0.55, "RPBE": 0.09}, "barrier_eV": {"r²SCAN": 1.42, "PBEsol": 1.35, "RPBE": 1.29}, "top_over_the_element_eV": {"r²SCAN": 1.41, "PBEsol": 0.8, "RPBE": 1.38}, "end_over_start_eV": {"r²SCAN": 1.28, "PBEsol": 1.29, "RPBE": 1.12}, "log10_of_the_hop's_rate_per_s": {"100 °C": {"r²SCAN": -6.4, "PBEsol": -5.4, "RPBE": -4.6, "spread": 1.8}, "400 °C": {"r²SCAN": 2.5, "PBEsol": 3.0, "RPBE": 3.5, "spread": 1.0}}, "host_settled_in_another_run_by_eV": {"r²SCAN": 0.22}, "in_r²SCAN": {"start's_distance_from_the_void_Å": 1.0, "at_the_start": {"neighbours": {"Si": {"count": 1, "shortest_Å": 2.62, "mean_Å": 2.62}, "Ti": {"count": 3, "shortest_Å": 2.73, "mean_Å": 2.95}}, "charge_e": -0.15, "volume_Å³": 26.5, "moment_μB": 0.0, "atoms_near": "Si -2.40 0.87 -0.60; N -0.68 -1.28 -2.31; Ti -0.41 -2.63 -0.61; N 1.71 -2.24 -0.32; Ti 0.73 2.79 0.24; Si 1.83 0.89 -2.17; Si -0.97 1.83 2.31; Ti 1.82 0.78 2.55; N -1.84 2.58 -0.69; Si -2.76 0.44 1.69; N 0.82 -0.94 3.05; N 2.36 2.08 -1.04; N 0.41 1.61 -2.92; N 3.22 -0.05 1.44"}, "host_atoms_displaced_over_1_Å_at_the_start": {"Si": 1, "Ti": 1}, "rise_in_the_cell's_pressure_on_insertion_GPa": 1.22, "estimated_change_at_a_relaxed_volume_eV": {"solution_energy": -0.04, "barrier": -0.05}, "at_the_top": {"neighbours": {"N": {"count": 1, "shortest_Å": 2.36, "mean_Å": 2.36}, "Si": {"count": 2, "shortest_Å": 2.61, "mean_Å": 2.65}, "Ti": {"count": 3, "shortest_Å": 2.72, "mean_Å": 2.95}}, "charge_e": null, "moment_μB": 0.0, "atoms_near": "N 0.70 -1.20 -1.91; Si -1.47 1.79 -1.20; Si -1.42 0.49 2.22; Ti 0.95 -2.55 -0.18; N -0.40 2.91 -0.37; Ti -1.29 -1.78 -2.01; Ti 0.37 0.38 -3.10; N -1.19 -3.01 -0.43; Si 0.41 1.90 2.68; Si -1.50 -1.74 2.61; N 1.79 1.71 -2.55; Ti -3.49 0.24 -0.77"}, "moving_most_across_the_top": "the guest", "at_the_end": {"neighbours": {"Si": {"count": 2, "shortest_Å": 2.54, "mean_Å": 2.6}, "Ti": {"count": 4, "shortest_Å": 2.79, "mean_Å": 2.97}}, "charge_e": null, "moment_μB": 0.0}, "jump_Å": 2.04, "neighbours_left_behind": 2, "other_atoms_that_moved_over_1_Å": ["Si 1.6"], "band": [[0.0, 0.0], [0.2, 0.05], [0.3, 0.38], [0.4, 0.84], [0.6, 1.02], [0.8, 1.16], [1.1, 1.43], [1.4, 1.49], [1.7, 1.45], [2.0, 1.38]], "other_bands'_tops_eV": ["1.92 (unfinished)", "5.14 (unfinished)"], "moved_with_spin": false, "rise_in_the_cell's_pressure_from_start_to_top_GPa": 0.69}}, {"cell": 2, "doubts": ["Some of these results are doubtful; see the notes after them."], "solution_energy_eV": {"r²SCAN": 0.11, "PBEsol": -0.12, "RPBE": 0.64}, "barrier_eV": {"r²SCAN": 0.91, "PBEsol": 0.66, "RPBE": 0.84}, "top_over_the_element_eV": {"r²SCAN": 1.02, "PBEsol": 0.54, "RPBE": 1.49}, "end_over_start_eV": {"r²SCAN": 0.69, "PBEsol": 0.58, "RPBE": 0.58}, "log10_of_the_hop's_rate_per_s": {"100 °C": {"r²SCAN": 0.6, "PBEsol": 4.0, "RPBE": 1.5, "spread": 3.4}, "400 °C": {"r²SCAN": 6.3, "PBEsol": 8.2, "RPBE": 6.8, "spread": 1.9}}, "host_settled_by_eV": {"r²SCAN": 2.83}, "in_r²SCAN": {"start's_distance_from_the_void_Å": 3.1, "at_the_start": {"neighbours": {"N": {"count": 1, "shortest_Å": 2.16, "mean_Å": 2.16}, "Ti": {"count": 5, "shortest_Å": 2.83, "mean_Å": 2.97}}, "charge_e": -0.22, "volume_Å³": 30.5, "moment_μB": 0.0, "atoms_near": "N 2.09 -0.41 0.35; Ti 2.33 1.55 0.40; Ti 0.94 -0.71 -2.63; Ti 0.21 2.44 -1.55; N 1.07 -2.38 -1.52; Ti -1.22 -2.17 1.72; Ti 2.04 -1.68 1.79; N -1.45 -2.87 -0.04; N -1.75 -0.52 2.69; N 0.45 1.07 -3.04; N -1.80 2.02 -1.93; Ti -0.95 -2.70 -1.93; N -0.56 3.43 -0.02"}, "host_atoms_displaced_over_1_Å_at_the_start": {"N": 8, "Si": 3, "Ti": 6}, "rise_in_the_cell's_pressure_on_insertion_GPa": 0.38, "estimated_change_at_a_relaxed_volume_eV": {"solution_energy": 0.04, "barrier": -0.1}, "at_the_top": {"neighbours": {"N": {"count": 1, "shortest_Å": 2.47, "mean_Å": 2.47}, "Si": {"count": 1, "shortest_Å": 2.84, "mean_Å": 2.84}, "Ti": {"count": 5, "shortest_Å": 2.9, "mean_Å": 3.08}}, "charge_e": -0.14, "volume_Å³": 29.4, "moment_μB": 0.0, "atoms_near": "N -0.53 2.06 -1.25; N 0.04 -2.57 0.47; Si -2.77 -0.60 0.21; Ti -0.14 0.57 -2.84; Ti 0.39 -2.62 -1.48; Ti 1.50 2.52 -1.01; Ti 0.13 -2.13 2.31; N 1.74 1.09 -2.43; Ti 2.31 -0.67 -2.13; N -3.07 1.07 -0.46; N -0.41 -0.48 3.22; N 0.66 -1.34 -3.03; Si -1.70 0.65 2.91; N 2.40 -2.28 -0.99; N -1.40 2.33 2.17; N -2.95 0.08 1.87; Ti -1.10 3.40 0.04; Si -2.33 -2.19 -1.64"}, "moving_most_across_the_top": "the guest", "at_the_end": {"neighbours": {"N": {"count": 1, "shortest_Å": 2.25, "mean_Å": 2.25}, "Si": {"count": 1, "shortest_Å": 2.51, "mean_Å": 2.51}, "Ti": {"count": 3, "shortest_Å": 2.84, "mean_Å": 2.92}}, "charge_e": 0.12, "volume_Å³": 28.3, "moment_μB": 0.0}, "jump_Å": 2.1, "neighbours_left_behind": 5, "other_atoms_that_moved_over_1_Å": [], "band": [[0.0, 0.0], [0.6, 0.61], [1.2, 0.77], [1.4, 0.87], [1.4, 0.87], [1.6, 0.86], [2.1, 0.68]], "other_bands'_tops_eV": ["0.88", "0.88", "5.34 (unfinished)"], "moved_with_spin": false, "rise_in_the_cell's_pressure_from_start_to_top_GPa": -0.88}, "notes_on_the_results": {"doubts": ["The host settled by 2.8 eV around this guest, so its cell is no longer quite the one that other guests met."]}}, {"cell": 3, "solution_energy_eV": {"r²SCAN": 0.18, "PBEsol": -0.02, "RPBE": 0.53}, "barrier_eV": {"r²SCAN": 3.73, "PBEsol": 3.24, "RPBE": 3.24}, "top_over_the_element_eV": {"r²SCAN": 3.91, "PBEsol": 3.22, "RPBE": 3.77}, "end_over_start_eV": {"r²SCAN": 2.61, "PBEsol": 2.24, "RPBE": 2.2}, "log10_of_the_hop's_rate_per_s": {"100 °C": {"r²SCAN": -37.6, "PBEsol": -30.8, "RPBE": -30.9, "spread": 6.8}, "400 °C": {"r²SCAN": -14.8, "PBEsol": -11.1, "RPBE": -11.1, "spread": 3.7}}, "in_r²SCAN": {"start's_distance_from_the_void_Å": 1.5, "at_the_start": {"neighbours": {"Ti": {"count": 7, "shortest_Å": 2.57, "mean_Å": 2.86}}, "charge_e": -1.06, "volume_Å³": 29.1, "moment_μB": 0.0, "atoms_near": "Ti 1.07 2.06 1.11; Ti -0.92 -1.23 -2.15; N -1.19 -0.79 2.38; Ti -0.12 2.00 -2.03; Ti -1.24 -2.29 1.16; Ti 2.72 0.30 -0.91; Ti 0.90 -2.85 -0.46; N -1.10 -2.78 -0.79; Ti 2.20 -1.47 1.78; N 1.57 0.15 2.78; N -0.99 2.19 2.11; N 0.93 -1.97 -2.37; N 0.55 -2.78 1.75; N 1.92 1.64 -2.22; Si -1.32 0.78 3.03; N 0.72 3.40 -0.48; N -0.70 0.55 -3.44; N 3.04 1.79 0.50; N 2.82 -2.18 -0.18"}, "host_atoms_displaced_over_1_Å_at_the_start": {"N": 1}, "rise_in_the_cell's_pressure_on_insertion_GPa": 2.03, "estimated_change_at_a_relaxed_volume_eV": {"solution_energy": -0.1, "barrier": -0.18}, "at_the_top": {"neighbours": {"N": {"count": 1, "shortest_Å": 2.32, "mean_Å": 2.32}, "Ti": {"count": 5, "shortest_Å": 2.48, "mean_Å": 2.78}}, "charge_e": -0.9, "volume_Å³": 32.8, "moment_μB": 0.0, "cell's_moment_μB": 0.1, "atoms_near": "N -0.54 2.25 0.14; Ti 0.06 -2.46 -0.27; Ti 1.50 1.97 -0.17; Ti -2.19 -0.21 -1.73; N -2.18 -1.75 -0.51; Ti 2.49 -0.41 -1.61; Ti -2.73 -0.87 1.30; N 1.95 -2.62 -0.46; N -2.57 0.97 1.88; Ti -2.47 2.40 0.42"}, "moving_most_across_the_top": "the guest", "at_the_end": {"neighbours": {"N": {"count": 1, "shortest_Å": 2.41, "mean_Å": 2.41}, "Ti": {"count": 7, "shortest_Å": 2.5, "mean_Å": 2.71}}, "charge_e": -1.17, "volume_Å³": 28.4, "moment_μB": 0.0, "cell's_moment_μB": 0.1}, "jump_Å": 3.32, "neighbours_left_behind": 5, "other_atoms_that_moved_over_1_Å": ["N 3.0", "Ti 1.5", "N 1.1", "Ti 1.1", "Si 1.0"], "band": [[0.0, 0.0], [0.1, 1.12], [0.1, 1.5], [0.1, 1.58], [0.1, 1.86], [0.1, 1.31], [0.1, 1.39], [0.1, 1.18], [0.7, 1.72], [2.1, 3.72], [3.3, 2.62]], "moved_with_spin": false, "rise_in_the_cell's_pressure_from_start_to_top_GPa": 1.39}}, {"cell": 3, "solution_energy_eV": {"r²SCAN": 1.43, "PBEsol": 1.01, "RPBE": 1.39}, "barrier_eV": {"r²SCAN": 3.08, "PBEsol": 2.8, "RPBE": 2.86}, "top_over_the_element_eV": {"r²SCAN": 4.51, "PBEsol": 3.81, "RPBE": 4.25}, "end_over_start_eV": {"r²SCAN": 2.95, "PBEsol": 2.69, "RPBE": 2.71}, "log10_of_the_hop's_rate_per_s": {"100 °C": {"r²SCAN": -28.7, "PBEsol": -24.9, "RPBE": -25.7, "spread": 3.8}, "400 °C": {"r²SCAN": -9.9, "PBEsol": -7.8, "RPBE": -8.3, "spread": 2.1}}, "in_r²SCAN": {"start's_distance_from_the_void_Å": 1.5, "at_the_start": {"neighbours": {"N": {"count": 2, "shortest_Å": 2.28, "mean_Å": 2.34}, "Si": {"count": 1, "shortest_Å": 2.87, "mean_Å": 2.87}, "Ti": {"count": 5, "shortest_Å": 2.74, "mean_Å": 2.89}}, "charge_e": null, "moment_μB": 0.0, "atoms_near": "N -0.01 -0.38 -2.25; N 0.02 0.98 2.19; Ti -1.04 1.91 -1.67; Ti 1.98 0.19 1.90; Ti -2.70 -0.42 -0.56; Ti 0.39 2.67 0.74; Si 1.16 -1.63 -2.05; N 0.63 -2.82 -0.93; N -2.73 0.56 1.34; Si -1.66 1.07 2.65; Ti 2.03 2.15 -1.66; N -2.60 -2.26 0.32; N 2.15 -1.63 2.21; Ti 1.56 -3.02 0.86; N 2.61 2.33 0.52; N -2.92 1.43 -1.48"}, "host_atoms_displaced_over_1_Å_at_the_start": {"N": 1, "Si": 1}, "rise_in_the_cell's_pressure_on_insertion_GPa": 2.97, "estimated_change_at_a_relaxed_volume_eV": {"solution_energy": -0.22, "barrier": -0.08}, "at_the_top": {"neighbours": {"N": {"count": 2, "shortest_Å": 2.23, "mean_Å": 2.31}, "Si": {"count": 1, "shortest_Å": 2.89, "mean_Å": 2.89}, "Ti": {"count": 6, "shortest_Å": 2.64, "mean_Å": 2.95}}, "charge_e": null, "moment_μB": 0.0, "atoms_near": "N 2.13 0.59 -0.31; N -2.17 0.40 0.93; N -1.74 -1.68 -0.81; Ti -1.61 -1.56 1.40; Ti 2.08 -1.19 -1.50; Si 1.78 1.65 -1.56; Ti 2.54 -0.17 1.36; Ti -0.41 0.76 -2.82; Ti -2.06 2.15 -0.08; N -2.15 1.26 -1.91; N 1.59 0.41 -2.93; Ti 1.28 -2.83 1.37; N 0.78 3.06 -1.42; Ti -2.59 -0.68 -2.30; N 2.88 -2.04 0.35"}, "moving_most_across_the_top": "the guest", "at_the_end": {"neighbours": {"N": {"count": 2, "shortest_Å": 2.16, "mean_Å": 2.25}, "Ti": {"count": 8, "shortest_Å": 2.55, "mean_Å": 3.03}}, "charge_e": null, "moment_μB": 0.0, "cell's_moment_μB": 0.9}, "jump_Å": 3.45, "neighbours_left_behind": 7, "other_atoms_that_moved_over_1_Å": ["Ti 1.8", "Si 1.7", "N 1.0"], "band": [[0.0, 0.0], [0.1, 0.37], [0.1, 0.42], [1.0, 0.93], [1.6, 1.16], [1.7, 2.03], [1.7, 1.78], [2.0, 2.12], [2.2, 2.64], [2.9, 3.0], [3.5, 2.82]], "other_bands'_tops_eV": ["3.52", "3.54 (unfinished)"], "moved_with_spin": false, "rise_in_the_cell's_pressure_from_start_to_top_GPa": 0.52}}], "run_times": ["a search for paths on the learned potential PET-MAD-S 1.6 (121 atoms): 6,794 s on 16 vCPUs (AMD EPYC).", "r²SCAN relaxations and elastic bands in our DFT code, for a guest in a void, 15 runs (121 atoms): 12 to 112 s each on one H100.", "searches for saddles and their ends with a learned potential, and not DFT, 7 runs (121 atoms): 5 to 38 s each on one shared H100.", "searches for lower electronic states, and single points in r²SCAN, PBEsol and RPBE, in our DFT code, 9 runs (120 to 121 atoms): 34 to 155 s each on one H100.", "a search for paths on the learned potential PET-MAD-S 1.6, 3 runs (121 atoms): 1,783 to 2,153 s each on 4 vCPUs (AMD EPYC, Intel Xeon).", "r²SCAN relaxation of an element's crystal in our DFT code (2 atoms): 18 s on 8 vCPUs (AMD EPYC).", "PBEsol relaxation of an element's crystal in our DFT code (2 atoms): 12 s on 8 vCPUs (AMD EPYC).", "RPBE relaxation of an element's crystal in our DFT code (2 atoms): 16 s on 8 vCPUs (AMD EPYC).", "searches for lower electronic states, and single points in r²SCAN, PBEsol and RPBE, in our DFT code, 2 runs (120 atoms): 40 to 43 s each on one H200."]}